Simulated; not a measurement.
{"film": "RhSi", "face": "MnP-type RhSi(011)", "precursor": "[RhCl(PF3)2]2", "co_reactants": ["SiH4"], "about": "A calculated cycle of thermal atomic layer deposition (ALD), in growth on one face of the film itself, so it says nothing of nucleation on another material. Its values are calculated, and use a measurement only where they say so. The precursor and the process may never have been tried, and volatility wasn't calculated. * marks an adsorbed species, (g) a gas and (s) a solid. Formulas show which atoms are joined, and no multiple bonds.", "caveat": "In rev-vdW-DF2's tests of this slab with Cl, CO and an adatom, a finer k-mesh than the energies' moved an energy of adsorption by up to 0.02 eV (1.2%), and more held layers by 0.05 eV (3.8%), where the percentages are of those energies' mean size. The film is taken to be this form of the crystal, though it may grow in another, or be amorphous.", "series": ["Thermal ALD on MnP-type RhSi(011) with SiH4, in which the metal's precursor changes", "Thermal ALD on MnP-type RhSi(011) from [RhCl(PF3)2]2, in which the co-reactant changes", "Thermal ALD from [RhCl(PF3)2]2 and SiH4, in which the film or its face changes"], "conditions": "[RhCl(PF3)2]2 at 10 Pa for 2 s, then SiH4 at 100 Pa for 10 s, each followed by 5 s in vacuum. Single RhCl(PF3)2 units are in equilibrium with larger molecules, which are taken to land as such units with no barrier.", "method": {"slab": "The slab was cut from the crystal at rev-vdW-DF2's lattice (a = 5.570, b = 3.107, c = 6.393 Å), and is 7.0 Å thick, with its lowest 50% of atoms held and Si outermost. In rev-vdW-DF2 it had the lowest surface energy of 38 endings of 9 low-index faces that aren't polar, each in its smallest cell, at chemical potentials midway between those of the film's equilibria with its two neighbouring solids.", "dft": "Plane-wave PAW DFT in our DFT code. Each adsorbed fragment and each step was calculated alone on a slab about 11 to 14 Å wide. Learned potentials proposed poses and paths, and rev-vdW-DF2 gave the structures and the adsorbates' harmonic vibrations. r²SCAN+rVV10, optB88-vdW and RPBE are single points on those. optB88-vdW is close kin to rev-vdW-DF2, so their agreement shows little. RPBE has no dispersion, and can leave a molecule unbound on those structures, which acts as a false barrier to its landing, so its kinetics means little for bulky precursors.", "network": "The steps were listed by rule: the loss of each ligand, the scissions of small fragments, chosen transfers of H and of ligands, and the ways to volatile products. A step outside that list may be faster. A metal complex or silane that any of our cycles doses is taken only in the pose in which it lands, even where a step makes it on the face. Some have a form that is lower by 0.2 to about 2 eV, so such a step can be far too slow.", "rates": "Harmonic transition-state theory, on the adsorbates' own modes less a saddle's lowest, with those under 50 cm⁻¹ raised to that, and ideal gases with their full entropy. There's no tunnelling, and equivalent paths count once. Diffusion and a molecule's landing in its adsorbed state are assumed to have no barrier. An atom joins or leaves a solid, with no barrier, as a bare adatom. On a flat face a lone one usually lies well above the solid, so the last ligand may leave more easily at a real step or island. A metal atom can also do so with one of the face's O, as at a kink, and in a further run with one halogen. Either can give etching, which may or may not be real. Where DFT's layers of a compound film's own elements, or of Al or Zn, gather into islands, atoms also pass straight between those and the solids, which can speed etching as well as growth, though a step's values are a lone adatom's. Other atoms first have to leave theirs.", "simulation": "Our own mean-field rate equations, with 15 sites a nm² and nothing fitted to measurements, ran from the clean face for up to 100 cycles. Residues can go on building up for thousands, so even a growth that isn't marked as still changing may later fall, or stop. By-products never return, one with a metal, Si or B but no C or H leaves no faster than its vapour pressure in that functional allows (where it isn't also a reactant, and the calculated solids and 100 Pa of O2 can make it up; RPBE's is often many powers of ten above the others', and can give false etching), and the face keeps its structure. In a cycle, residues stay on top and block the face, and a solid that their chemical potentials favour is only noted. The precursor was also run by itself, on the steps that all its cycles on this face share, and once more with its metal's carbides, nitrides, oxides and phosphides free to grow and one atomic layer of the film within reach. Any carbon of its own can also become graphite, with no barrier, in a third such run, and in no other. In those three its own O, and its N except on a nitride, are crowded as its other fragments are. No other solid has a surface of its own, so the model can miss the growth of an oxide that ends a real window. The cycles ended sooner only where they repeated exactly, or were very slow to integrate. Any others are marked as still changing if their deposit varied by over 5% plus 0.005 atoms a nm² in the last 30, unless they swing. A swing's mean can depend on the time steps. The metal and each calculated compound of the film's two elements can grow, with no barrier to nucleation or to mixing, though a bare metal atom reaches a compound only through its pure solid, and one atomic layer of the earlier film can react in each cycle, or in the whole of a reactant's run by itself. Many windows rest on that depth. Si or B that nothing takes up stays adsorbed, so its dose limits itself by assumption. Bare foreign adatoms that are under 1e-20 a site name no solid, unless the face also holds islands of them, or bare carbon chains. A gas whose solids weren't calculated is assumed to have another halide's vapour pressure: RhCl3 takes RhI3's. In rev-vdW-DF2 at 300 °C, 37 pairs of one metal's like chlorides, bromides and iodides, of which at least one was under 100 Pa, differed by a mean 0.8 powers of ten (6% of the free energy of vaporisation), and Mo's and Rh's fluorides by up to 4.", "crowding": "A fragment's binding weakens as in DFT's layers of it, or of one with the same two or more atoms other than H, and steeply beyond the densest, which a small cell can make too sharp for a large ligand. Any other, and NH3, is raised by the layer's spreading pressure times its van der Waals footprint, and if it's volatile by at most its binding. Any attraction in DFT's layers is left out, unless single atoms gather into islands. A gas with a calculated vapour pressure counts as volatile above 1e-4 Pa, a sharp switch that can itself start or stop the growth. Only this cycle's own layers lend their curves, so another cycle on this face may crowd the same fragment differently. A molecule that may lie on top of the layer takes almost no room, so one that evaporates slowly can pile up past a layer. A metal complex's saddle is raised as its reactants are, and any other by the mean of its two sides. There are no hydrogen bonds between unlike species, so NH3 and H2O are hindered too much. In 5678 of our rev-vdW-DF2 calculations of a fragment or a saddle in a layer of another, made after this rule was chosen, the mean rise was 0.52 eV, and 0.80 eV by this rule, whose mean error was 0.50 eV (77% of the rises' mean size). 40% of those layers were of O, CO, Cl or F, and 75% on pure metals. A full layer can jam, since a step's products need their whole size in it, which can give a false lack of growth. Growth can be very sensitive to those sizes: making one residue 7% smaller cut one cycle's a hundredfold, and giving fragments that differ only in H their own sizes, in place of one, moved some onsets by over 200 K, in several functionals alike. The model also assumes that H crowds only H, that bare metal atoms crowd only each other, that a co-reactant's own O, N, halogen, Si, B, Al or Zn species crowd only each other (but for O beside a halide or oxide precursor), and that all the rest crowd each other. In DFT's layers those groups do crowd each other. The assumption stands in for a real layer's defects and for reactions on top of it, so the groups' amounts can add up to more than a real face holds. One further run has a single group."}, "checks_against_measurements": ["This model missed our pass mark against published processes (70% of each outcome right, and temperatures within 50 K, better than guessing their median and 75% in order). So did an earlier version, whose cases guided its changes. It ran at its own doses, on flat faces, and is fitted to no case, but wasn't built blind to any. Growth counted, self-limited or not, at any temperature that the paper tried, unless one foreign solid stayed favoured. The figures are rev-vdW-DF2's. Its new cases are too few for a pass. Of 6 processes that grew the metal, it grew it in 3, but all of those are just old cases with one more dose. In 6 that grew an oxide or a nitride, it grew no metal, but nothing else either. For 7 precursors, its temperatures of decomposition were a mean 219 K from the published ones (42% of the absolute temperature; +162 K with its sign), or 120 K (23%; +40 K) if their carbon can become graphite, against 85 K for guessing their median. Many of the published ones are only upper bounds, and one is disputed. On the old cases, which are no test of the changes, it grew the metal in 19 of the 24 that did (RPBE in 4, and rev-vdW-DF2 in 2 if every adsorbate crowds every other), and wrongly in 3 of the 11 that didn't. It was off by 78 K (16%; +58 K) in 18 lowest reported temperatures of growth, against 47 K for guessing, and by 267 K (50%; +255 K) in 8 of decomposition, or 126 K (24%; +37 K) with graphite, against 86 K. Temperatures outside 50 to 650 °C count as those ends, and without graphite 9 of the 15 precursors didn't decompose below 650 °C. Most of the processes that grew the metal burn the ligands of Ru, Rh or Ir, and none confirms the model's growth from a chloride, or of a silicide or an aluminide.", "Against the tabulated enthalpies of 26 whole reactions of 12 precursors (halides, carbonyls and RuO₄), for each molecule of precursor, the mean absolute error was 1.57 eV (47% of the mean size) in rev-vdW-DF2, 1.59 (47%) in r²SCAN+rVV10, 1.94 (57%) in optB88-vdW and 1.76 (52%) in RPBE. Every one was too far uphill in every method, so the methods' spread doesn't show this error. VASP repeated three of them in all but RPBE, and was a further 0.05 to 0.36 eV uphill (2% to 13% of the error). In rev-vdW-DF2, 93 differences between them of over 0.3 eV (5.1 on average) were 15% off, and 95% had the right sign. So rev-vdW-DF2 missed our pass mark (0.5 eV and 15%). For 3 that burn two precursors' ligands, the mean absolute error was 5.53 eV (8.9% of the mean size) in rev-vdW-DF2, 4.46 (7.1%) in r²SCAN+rVV10, 5.67 (9.1%) in optB88-vdW and 4.88 (7.8%) in RPBE. So rev-vdW-DF2 missed our pass mark (the same).", "Against 15 barriers of small molecules on Ru, Rh, Ir and NiAl, derived from measurements (three are those of functionals that match molecular beams, one of them RPBE), the mean absolute error was 0.41 eV (46% of the mean size) in rev-vdW-DF2, 0.50 (55%) in r²SCAN+rVV10, 0.35 (39%) in optB88-vdW and 0.16 (18%) in RPBE. On average rev-vdW-DF2 put the 7 from the gas 0.56 eV (77%) too low, the 5 splittings on the surface 0.29 eV (31%) too low and the 3 recombinations 0.28 eV (22%) too high. In rev-vdW-DF2, 29 differences between them of over 0.2 eV (0.87 on average) were 58% off, and 86% had the right sign. So rev-vdW-DF2 missed our pass mark (0.2 eV and 25%, with differences under 50% off and 85% right in sign). RPBE met it. Trends between faces are barely tested. No measured case had a halogen, a precursor or a large ligand, or was on Mo or a silicide.", "Against 9 binding energies of H, O and small molecules on Ru, Rh and Ir, derived from measurements, the mean absolute error was 0.33 eV (29% of the mean size) in rev-vdW-DF2, 0.49 (43%) in r²SCAN+rVV10, 0.33 (29%) in optB88-vdW and 0.29 (25%) in RPBE. In rev-vdW-DF2, all of them were too strong. RPBE's error is mostly that of NH₃ and two alkanes, which it binds too weakly or not at all. In rev-vdW-DF2, 7 differences between them of over 0.2 eV (0.61 on average) were 25% off, and 100% had the right sign. So rev-vdW-DF2 missed our pass mark (0.2 eV and 25%, with differences under 50% off and 85% right in sign). Trends between faces are barely tested. No measured case had a halogen, a precursor or a large ligand, or was on Mo or a compound."], "this_network": {"fragments": 48, "steps": {"with a saddle": 54, "with no saddle on their lowest proposed path": 3, "with an estimated top": 4, "dropped, since a fragment of theirs falls apart by itself": 2}, "layers": 11}, "how_steps_are_given": "Each functional's list is the reaction energy and the barrier (electronic, in eV), and log10 of the rate constant per second at 200, 300 and 400 °C. All are for the bare face, and count from reactants that lie apart, so crowding changes them. A rate is the constant times each reactant's coverage, and a landing's is for one site at its dose's pressure. The bonds and the prefactor are rev-vdW-DF2's, and the prefactor goes with the electronic barrier at 300 °C. The lists of fastest steps rank only scissions, chosen transfers and desorption, and not additions or most other reverse steps, which may be faster.", "cycle": {"simulation": "rev-vdW-DF2's at 350 °C", "outcome": "self-limited growth; a dose converts or removes nearly all of the main solid within reach, so the amounts may depend on that assumed depth", "its last cycle's balance for each Rh atom, to two figures, without traces but with side reactions, which an endless supply of gas can make huge": "0.1 [RhCl(PF3)2]2(g) + 0.79 RhCl(PF3)2(g) + 1.8 SiH4(g) → 0.33 Rh3Si4(s) + 2 PF3(g) + 0.49 SiCl2(g) + 3.6 H2(g)", "route": "One closed route along that cycle's net flows, for one unit of Rh3Si4. Others run beside it, so its net reaction needn't be the balance.", "net": {"reaction": "3 RhCl(PF3)2(g) + 11/2 SiH4(g) → Rh3Si4(s) + 6 PF3(g) + 3/2 SiCl2(g) + 11 H2(g)", "electronic energy, and free energy at 200, 300 and 400 °C with each gas at 1 bar, in eV": {"rev-vdW-DF2": [-6.29, -12.78, -13.98, -15.19], "r²SCAN+rVV10": [-4.68, -11.18, -12.37, -13.58], "optB88-vdW": [-5.6, -12.09, -13.28, -14.49], "RPBE": [-4.69, -11.18, -12.37, -13.58]}, "agreement": "The functionals agree on the sign at 300 °C, where they differ by up to 1.61 eV, or 12% of its mean size.", "by_other_methods": {"about": "Enthalpy at 298 K, partly from measurement. The gases and the solid's free atoms are in each method, in Gaussians, with rev-vdW-DF2's vibrations. The atoms condense by their elements' measured enthalpies of sublimation (CRC Handbook, 2000), and a compound forms from its elements in rev-vdW-DF2. It has no spin–orbit coupling, whose lowering of a heavy atom would put deposition further downhill. No rate or simulation uses it. Against the tabulated enthalpies of 12 reductions of gaseous halides and oxides by H₂, the mean absolute error was 0.46 eV (20% of the mean size) in ωB97M-V, 0.55 (23%) in ωB97M(2) and 0.35 (15%) in CCSD(T). So ωB97M-V missed our pass mark (0.5 eV and 15%). On the 26 reactions by which the slabs' methods were checked, the mean absolute error was 0.72 eV (21% of the mean size) in ωB97M-V, 0.85 (25%) in ωB97M(2) and 0.32 (9.4%) in CCSD(T). On the 3 that burn ligands, the mean absolute error was 1.68 eV (2.7% of the mean size) in ωB97M-V, 1.68 (2.7%) in ωB97M(2) and 0.32 (2.1%) in CCSD(T) (on the 1 that gave a value). No scored case had Rh or Ir.", "enthalpy_at_25_°C_eV": {"CCSD(T)": -6.99, "ωB97M-V": -7.62, "ωB97M(2)": -6.3}}}, "doses": [{"dose": "[RhCl(PF3)2]2", "sum": "3 RhCl(PF3)2(g) + 33/10 Si* → 3/5 Rh5Si3(s) + 6 PF3(g) + 3/2 SiCl2(g)", "steps": [{"step": "RhCl(PF3)2(g) → RhCl(PF3)2*", "times": "3", "rev-vdW-DF2": [-3.82, 0.0, -0.9, 1.1, 2.5], "r²SCAN+rVV10": [-4.12, 0.0, -2.0, 0.2, 1.8], "optB88-vdW": [-3.88, 0.0, -1.2, 0.9, 2.3], "RPBE": [-2.48, 0.0, 2.7, 3.6, 3.6]}, {"step": "RhCl(PF3)2* → RhCl(PF3)* + PF3*", "times": "3", "rev-vdW-DF2": [0.13, 0.8, 3.8, 5.3, 6.3], "r²SCAN+rVV10": [0.24, 0.85, 3.2, 4.8, 5.9], "optB88-vdW": [0.16, 0.77, 4.1, 5.5, 6.5], "RPBE": [0.45, 0.87, 3.0, 4.6, 5.7], "bonds_at_the_saddle": "Rh–P 2.94 Å", "log10_prefactor": 12.3}, {"step": "RhCl(PF3)* → Rh(PF3)* + Cl*", "times": "3", "rev-vdW-DF2": [-0.12, 0.34, 9.2, 9.8, 10.2], "r²SCAN+rVV10": [-0.12, 0.43, 8.2, 9.0, 9.6], "optB88-vdW": [-0.16, 0.3, 9.6, 10.2, 10.5], "RPBE": [-0.36, 0.25, 10.1, 10.6, 10.9], "bonds_at_the_saddle": "Rh–Cl 2.60 Å", "log10_prefactor": 12.8}, {"step": "Rh(PF3)* → Rh* + PF3*", "times": "3", "rev-vdW-DF2": [0.69, 1.48, -3.2, -0.5, 1.4], "r²SCAN+rVV10": [0.76, 1.59, -4.4, -1.4, 0.6], "optB88-vdW": [0.68, 1.47, -3.1, -0.4, 1.5], "RPBE": [0.75, 1.65, -5.0, -2.0, 0.2], "bonds_at_the_saddle": "Rh–P 3.70 Å", "log10_prefactor": 12.5}, {"step": "PF3* → PF3(g)", "times": "6", "rev-vdW-DF2": [1.17, 1.17, 4.9, 6.8, 8.2], "r²SCAN+rVV10": [1.45, 1.45, 1.9, 4.4, 6.1], "optB88-vdW": [1.17, 1.17, 4.9, 6.8, 8.2], "RPBE": [0.59, 0.59, 11.2, 12.0, 12.6], "log10_prefactor": 17.2}, {"step": "Rh* → Rh(s)", "times": "3", "reaction_energy_eV": {"rev-vdW-DF2": -0.7, "r²SCAN+rVV10": -0.77, "optB88-vdW": -0.65, "RPBE": -0.54}}, {"step": "3/4 Rh(s) + Si* → 1/4 Rh3Si4(s)", "times": "4", "reaction_energy_eV": {"rev-vdW-DF2": -0.84, "r²SCAN+rVV10": -1.01, "optB88-vdW": -0.78, "RPBE": -0.84}}, {"step": "5/11 Rh3Si4(s) → 3/11 Rh5Si3(s) + Si*", "times": "11/5", "reaction_energy_eV": {"rev-vdW-DF2": 0.23, "r²SCAN+rVV10": 0.37, "optB88-vdW": 0.22, "RPBE": 0.23}}, {"step": "Cl* + Si* → SiCl*", "times": "3/2", "rev-vdW-DF2": [0.34, 0.72, 4.7, 6.1, 7.0], "r²SCAN+rVV10": [0.35, 0.8, 3.8, 5.3, 6.4], "optB88-vdW": [0.38, 0.78, 4.1, 5.5, 6.6], "RPBE": [0.28, 0.77, 4.2, 5.7, 6.7], "bonds_at_the_saddle": "Si–Cl 2.31 Å", "log10_prefactor": 12.4}, {"step": "SiCl* + Cl* → SiCl2*", "times": "3/2", "rev-vdW-DF2": [0.04, 0.33, 9.0, 9.6, 10.0], "r²SCAN+rVV10": [0.01, 0.33, 9.0, 9.6, 10.0], "optB88-vdW": [0.05, 0.35, 8.8, 9.4, 9.9], "RPBE": [0.3, 0.52, 6.9, 7.9, 8.6], "bonds_at_the_saddle": "Si–Cl 3.46 Å", "log10_prefactor": 12.5}, {"step": "SiCl2* → SiCl2(g)", "times": "3/2", "rev-vdW-DF2": [2.71, 2.71, -10.9, -6.1, -2.8], "r²SCAN+rVV10": [3.11, 3.11, -15.2, -9.6, -5.7], "optB88-vdW": [2.66, 2.66, -10.4, -5.7, -2.4], "RPBE": [1.89, 1.89, -2.3, 1.0, 3.3], "log10_prefactor": 17.7}]}, {"dose": "SiH4", "sum": "3/5 Rh5Si3(s) + 11/2 SiH4(g) → Rh3Si4(s) + 11 H2(g) + 33/10 Si*", "steps": [{"step": "SiH4(g) → SiH4*", "times": "11/2", "rev-vdW-DF2": [-0.42, 0.0, 5.2, 5.1, 5.1], "r²SCAN+rVV10": [-0.51, 0.0, 5.2, 5.1, 5.1], "optB88-vdW": [-0.37, 0.0, 5.2, 5.1, 5.1], "RPBE": [0.14, 0.14, 1.1, 1.6, 1.9]}, {"step": "SiH4* → SiH3* + H*", "times": "11/2", "rev-vdW-DF2": [-1.01, 0.09, 12.1, 12.3, 12.4], "r²SCAN+rVV10": [-1.13, 0.12, 11.8, 12.0, 12.2], "optB88-vdW": [-0.97, 0.05, 12.5, 12.6, 12.7], "RPBE": [-0.95, 0.05, 12.5, 12.6, 12.7], "bonds_at_the_saddle": "Si–H 1.60 Å", "log10_prefactor": 13.1}, {"step": "SiH3* → SiH2* + H*", "times": "11/2", "rev-vdW-DF2": [-0.09, 0.2, 11.1, 11.4, 11.6], "r²SCAN+rVV10": [-0.11, 0.19, 11.1, 11.4, 11.7], "optB88-vdW": [-0.14, 0.19, 11.1, 11.4, 11.7], "RPBE": [-0.1, 0.2, 11.0, 11.4, 11.6], "bonds_at_the_saddle": "Si–H 1.99 Å", "log10_prefactor": 13.1}, {"step": "2 H* → H2*", "times": "11", "note": "Its top is the highest of several saddles.", "rev-vdW-DF2": [0.52, 0.73, 6.4, 7.7, 8.5], "r²SCAN+rVV10": [0.69, 0.84, 5.3, 6.7, 7.7], "optB88-vdW": [0.55, 0.88, 4.9, 6.4, 7.5], "RPBE": [0.46, 0.84, 5.3, 6.7, 7.7], "bonds_at_the_saddle": "H–H 1.30 Å", "log10_prefactor": 14.1}, {"step": "H2* → H2(g)", "times": "11", "rev-vdW-DF2": [0.05, 0.05, 11.7, 11.7, 11.6], "r²SCAN+rVV10": [0.05, 0.05, 11.7, 11.7, 11.6], "optB88-vdW": [0.07, 0.07, 11.6, 11.5, 11.5], "RPBE": [-0.01, 0.0, 12.4, 12.3, 12.1], "log10_prefactor": 12.2}, {"step": "SiH2Cl* → SiHCl* + H*", "times": "11/2", "rev-vdW-DF2": [-0.07, 0.4, 9.8, 10.4, 10.9], "r²SCAN+rVV10": [-0.1, 0.44, 9.3, 10.0, 10.6], "optB88-vdW": [-0.13, 0.41, 9.6, 10.3, 10.8], "RPBE": [-0.14, 0.37, 10.1, 10.7, 11.2], "bonds_at_the_saddle": "Si–H 2.38 Å", "log10_prefactor": 13.9}, {"step": "SiHCl* → SiCl* + H*", "times": "11/2", "rev-vdW-DF2": [0.07, 8.4, 9.2, 9.8], "r²SCAN+rVV10": [0.09, 0.53, 8.0, 8.9, 9.5], "optB88-vdW": [0.06, 0.57, 7.6, 8.6, 9.3], "RPBE": [-0.14, 0.35, 9.9, 10.5, 10.9], "bonds_at_the_saddle": "Si–H 1.99 Å", "log10_prefactor": 13.5}, {"step": "SiCl* → Cl* + Si*", "times": "11/2", "rev-vdW-DF2": [-0.34, 0.39, 8.2, 8.9, 9.4], "r²SCAN+rVV10": [-0.35, 0.46, 7.4, 8.3, 8.9], "optB88-vdW": [-0.38, 0.4, 8.0, 8.7, 9.3], "RPBE": [-0.28, 7.1, 8.0, 8.6], "bonds_at_the_saddle": "Si–Cl 2.31 Å", "log10_prefactor": 12.3}, {"step": "1/2 Rh5Si3(s) + Si* → 5/2 RhSi(s)", "times": "6/5", "reaction_energy_eV": {"rev-vdW-DF2": -0.69, "r²SCAN+rVV10": -0.85, "optB88-vdW": -0.67, "RPBE": -0.67}}, {"step": "3 RhSi(s) + Si* → Rh3Si4(s)", "reaction_energy_eV": {"rev-vdW-DF2": 0.31, "r²SCAN+rVV10": 0.2, "optB88-vdW": 0.33, "RPBE": 0.3}}, {"step": "SiH2* + Cl* → SiH2Cl*", "times": "11/2", "rev-vdW-DF2": [0.14, 0.24, 9.7, 10.1, 10.5], "r²SCAN+rVV10": [0.15, 0.27, 9.4, 9.9, 10.3], "optB88-vdW": [0.2, 0.27, 9.4, 9.9, 10.2], "RPBE": [0.21, 0.32, 8.8, 9.4, 9.8], "bonds_at_the_saddle": "Si–Cl 2.59 Å", "log10_prefactor": 12.2}]}]}, "competing_reactions": {"fastest_steps_of_each_reactant_and_ligand": {"RhCl(PF3)2*": [{"step": "RhCl(PF3)2* → Rh(PF3)2* + Cl*, with no saddle by assumption", "note": "Many starts of RhCl(PF3)2* fell apart as they relaxed on the learned potential PET-MAD, so the simulation lets it split and rejoin with no saddle, beside any path that has one. DFT didn't test that.", "reaction_energy_eV": {"rev-vdW-DF2": -0.58, "r²SCAN+rVV10": -0.59, "optB88-vdW": -0.57, "RPBE": -0.41}}, {"step": "RhCl(PF3)2* + Si* → Rh(PF3)2* + SiCl*", "rev-vdW-DF2": [-0.24, 0.36, 9.0, 9.6, 10.1], "r²SCAN+rVV10": [-0.24, 0.47, 7.8, 8.7, 9.3], "optB88-vdW": [-0.19, 0.4, 8.5, 9.3, 9.8], "RPBE": [-0.13, 0.47, 7.7, 8.6, 9.2], "bonds_at_the_saddle": "Rh–Cl 2.55 Å, Cl–Si 2.71 Å", "log10_prefactor": 12.8}, {"step": "RhCl(PF3)2* → Rh(PF3)2* + Cl*", "rev-vdW-DF2": [-0.58, 0.53, 7.0, 8.0, 8.7], "r²SCAN+rVV10": [-0.59, 0.68, 5.5, 6.7, 7.6], "optB88-vdW": [-0.57, 0.52, 7.2, 8.1, 8.8], "RPBE": [-0.41, 0.62, 6.1, 7.2, 8.1], "bonds_at_the_saddle": "Rh–Cl 3.89 Å", "log10_prefactor": 12.7}, {"step": "RhCl(PF3)2* → RhCl(PF3)2(g)", "rev-vdW-DF2": [3.82, 3.82, -22.0, -15.1, -10.3], "r²SCAN+rVV10": [4.12, 4.12, -25.3, -17.8, -12.6], "optB88-vdW": [3.88, 3.88, -22.7, -15.7, -10.7], "RPBE": [2.48, 2.48, -7.8, -3.4, -0.3], "log10_prefactor": 18.5}], "SiH4*": [{"step": "SiH4* → SiH3* + H*", "values": "as above"}, {"step": "SiH4* → SiH4(g)", "rev-vdW-DF2": [0.42, 0.42, 11.1, 11.7, 12.1], "r²SCAN+rVV10": [0.51, 0.51, 10.1, 10.9, 11.5], "optB88-vdW": [0.37, 0.37, 11.6, 12.2, 12.5], "RPBE": [-0.14, 0.0, 13.0, 13.1, 13.1], "log10_prefactor": 15.4}, {"step": "SiH4* + Cl* → SiH3* + HCl*", "rev-vdW-DF2": [0.3, -1.7, 1.0, 2.9], "r²SCAN+rVV10": [0.33, 1.61, -2.8, 0.1, 2.1], "optB88-vdW": [0.4, 1.53, -1.9, 0.8, 2.8], "RPBE": [0.38, 1.44, -1.0, 1.6, 3.4], "bonds_at_the_saddle": "Si–H 1.95 Å, H–Cl 1.61 Å", "log10_prefactor": 14.3}], "PF3*": [{"step": "PF3* → PF2* + F*", "rev-vdW-DF2": [-0.85, 0.46, 7.5, 8.4, 8.9], "r²SCAN+rVV10": [-0.85, 0.55, 6.6, 7.6, 8.3], "optB88-vdW": [-0.88, 7.3, 8.1, 8.8], "RPBE": [-0.83, 0.61, 5.9, 7.0, 7.8], "bonds_at_the_saddle": "P–F 1.81 Å", "log10_prefactor": 12.4}, {"step": "PF3* → PF3(g)", "values": "as above"}]}, "the_precursor_alone": {"about": "One dose and purge of the precursor on the clean face at 400 °C, in rev-vdW-DF2's simulation.", "gases_given_off_less_taken_up_per_nm2": {"PF3(g)": 32, "RhCl(PF3)2(g)": -11, "[RhCl(PF3)2]2(g)": -2.5, "SiCl4(g)": 1.3, "Cl2(g)": 0.12}, "left_on_each_nm2": {"Cl*": 9.0, "SiCl3*": 0.5, "Rh*": 0.093}, "one_of_its_routes": "RhCl(PF3)2(g) → Rh(s) + 2 PF3(g) + Cl*", "steps": [{"step": "RhCl(PF3)2(g) → RhCl(PF3)2*", "values": "as above"}, {"step": "RhCl(PF3)2* → RhCl(PF3)* + PF3*", "values": "as above"}, {"step": "RhCl(PF3)* → RhCl* + PF3*", "rev-vdW-DF2": [0.52, 1.49, -3.5, -0.7, 1.2], "r²SCAN+rVV10": [0.57, 1.54, -4.0, -1.2, 0.8], "optB88-vdW": [0.5, 1.41, -2.7, -0.1, 1.8], "RPBE": [0.51, 1.4, -2.5, 0.0, 1.9], "bonds_at_the_saddle": "Rh–P 3.75 Å", "log10_prefactor": 12.4}, {"step": "PF3* → PF3(g)", "times": "2", "values": "as above"}, {"step": "RhCl* → Rh* + Cl*", "rev-vdW-DF2": [0.05, 0.26, 9.7, 10.2, 10.5], "r²SCAN+rVV10": [0.08, 0.34, 8.9, 9.5, 10.0], "optB88-vdW": [0.02, 0.26, 9.7, 10.2, 10.5], "RPBE": [-0.12, 0.24, 10.0, 10.4, 10.7], "bonds_at_the_saddle": "Rh–Cl 2.38 Å", "log10_prefactor": 12.5}, {"step": "Rh* → Rh(s)", "values": "as above"}]}, "by_thermodynamics": {"about": "Each reactant's most favourable overall reaction by itself or with the film, whatever its rate, among the calculated solids and this network's gases, by rev-vdW-DF2's free energy at 300 °C.", "[RhCl(PF3)2]2": {"reaction": "7/2 RhSi(s) + [RhCl(PF3)2]2(g) → 7/3 Rh2P(s) + 5/6 RhP2(s) + 1/2 SiCl4(g) + 3 SiF4(g)", "electronic energy, and free energy at 200, 300 and 400 °C with each gas at 1 bar, in eV": {"rev-vdW-DF2": [-10.63, -12.31, -12.62, -12.92], "r²SCAN+rVV10": [-11.08, -12.76, -13.07, -13.37], "optB88-vdW": [-10.87, -12.54, -12.85, -13.16], "RPBE": [-10.0, -11.67, -11.99, -12.29]}, "agreement": "The functionals agree on the sign at 300 °C, where they differ by up to 1.08 eV, or 9% of its mean size."}, "SiH4": {"reaction": "3 RhSi(s) + SiH4(g) → Rh3Si4(s) + 2 H2(g)", "electronic energy, and free energy at 200, 300 and 400 °C with each gas at 1 bar, in eV": {"rev-vdW-DF2": [-0.26, -0.77, -0.87, -0.97], "r²SCAN+rVV10": [-0.26, -0.77, -0.87, -0.97], "optB88-vdW": [-0.15, -0.66, -0.75, -0.85], "RPBE": [-0.06, -0.58, -0.67, -0.77]}, "agreement": "The functionals agree on the sign at 300 °C, where they differ by up to 0.20 eV, or 25% of its mean size."}}, "decomposition_in_the_gas": {"method": "Single points in Gaussian bases in our DFT code, on PBE0-D3(BJ) structures, for the single steps that a search with the learned potential OrbMol-v2 found likeliest. Saddles have transition-state theory's rates, and bonds that break without one a ceiling, from rejoining at every collision. The rates are for 10 Pa of the vapour in 100 Pa of N2, and are forward ones alone, so less is lost where the products rejoin. Surfaces, chains and routes of several steps aren't counted, and can be far faster. Against 5 measured rates of silanes' and aluminium alkyls' eliminations at high pressure, the rates were off by a mean factor of 18.1 in ωB97M-V, 19.8 in PBE0-D3(BJ) and 86.0 in r²SCAN-D4. As free-energy barriers, in ωB97M-V, 8 differences between them of over 0.2 eV (0.68 on average) were 29% off, and 100% had the right sign. So ωB97M-V missed our pass mark (tenfold, with differences under 50% off and 85% right in sign). No transition metal's rate was checked, nor the slowing at low pressure. These rates aren't in the simulation.", "[RhCl(PF3)2]2": {"fastest_at_400_°C": "Rh2Cl2(PF3)4 → Rh2Cl2(PF3)3 + PF3", "log10 of a ceiling on the calculated channels' forward rate per second at 200, 300 and 400 °C": {"ωB97M-V": [-3.0, 1.0, 3.8], "PBE0-D3(BJ)": [-5.1, -0.7, 2.4], "r²SCAN-D4": [-7.0, -2.3, 1.1], "ωB97M(2)": [-5.8, -1.3, 1.9]}, "notes_on_the_results": {"doubts": ["The splitting of Rh2Cl2(PF3)4 isn't counted as decomposition. In ωB97M-V, under 0.1% of the formula units in 10 Pa are single RhCl(PF3)2 at 100 °C, and 0.626% at 400 °C. The total lacks their reactions with each other, and the oligomers' own channels, but for a neutral ligand's loss."]}}, "SiH4": {"fastest_at_400_°C": "SiH4 → SiH2 + H2", "doubts": ["This molecule is one of the check's. At 837 °C and high pressure, ωB97M-V's rate for single molecules is 7.4 times too slow."], "log10 of the calculated channels' forward rate per second at 200, 300 and 400 °C": {"ωB97M-V": [-13.9, -9.4, -6.3], "PBE0-D3(BJ)": [-14.8, -10.2, -6.9], "r²SCAN-D4": [-15.2, -10.5, -7.2], "ωB97M(2)": [-14.9, -10.2, -7.0], "CCSD(T)": [-14.4, -9.8, -6.7]}}}}, "simulated_growth": {"about": "Simulated every 25 °C. Growth is the metal's atoms a nm² in the last cycle, and counts from 0.15. It's unlimited, as in chemical vapour deposition, if it's over 30 or if a dose of the precursor by itself still deposits over a quarter as much after 200 to 1,900 s of it, on the shared steps, which lack any traps or routes that this cycle's add. That deposit may then still be changing, by tenfold or more. What one reactant deposits otherwise is named at about that share, and etching is a net loss of the metal. Such rates assume an endless supply of gas. Self-limited growth needn't be saturated, since the cycle may clear the residues that stop a reactant by itself. A window is where growth is self-limited, the metal's share of the deposit is within 9 at.% of the film's, the precursor doesn't go on depositing with its residues, and no foreign solid is named. One is named only if it's favoured at the end of every dose (in unlimited growth, of the precursor's), among the elements and the incomplete set of compounds, nearly all binary, that were calculated. The face also has to hold over one atom a nm² of each of its foreign elements, even if only in whole ligands, so a solid may be favoured within a window too. Of several, the one that gains most for each of its atoms is named, though another may be more stable. All four functionals put every checked deposition from a halide, a carbonyl or RuO4 too far uphill, by about half of its enthalpy's mean size, so a lack of growth, or etching, may be false even where they agree.", "doubt": "At 350 to 475 °C in rev-vdW-DF2; 400 to 500 °C in r²SCAN+rVV10; 325 to 450 °C in optB88-vdW; 275 to 650 °C in RPBE the deposit's ratio of Si to Rh is over an eighth off 1, so some or all of it is another silicide or the metal, though it counts as RhSi. Any metal from the precursor by itself grows at this compound face's rates, though it would soon cover the face, so such growth may be false. In rev-vdW-DF2 at 350 °C more of the metal goes into Rh3Si4 than into RhSi. It counts as the film because the whole deposit is within 9 at.% of its composition. In rev-vdW-DF2 at 350 to 400 °C a dose converts or removes nearly all of the main solid in the one layer within reach, so with a deeper reach it might go on. Near or below the simulated amounts of Cl*, DFT's layers rebuild the face or react, so their saturation is unsure, and a real face may go on reacting.", "rev-vdW-DF2": {"outcomes": {"50 to 150 °C": "no growth of RhSi", "175 to 200 °C": "no growth of RhSi, with solid SiP favoured", "225 to 325 °C": "self-limited growth, with solid SiP favoured", "350 °C": "self-limited growth; a dose converts or removes nearly all of the main solid within reach, so the amounts may depend on that assumed depth", "375 to 475 °C": "unlimited growth; a dose converts or removes nearly all of the main solid within reach, so the amounts may depend on that assumed depth", "500 to 600 °C": "unlimited growth, with solid Rh2P favoured; a dose converts or removes nearly all of the main solid within reach, so the amounts may depend on that assumed depth", "625 to 650 °C": "unlimited growth, with solid Rh2P favoured"}, "°C": [100, 150, 200, 250, 300, 350, 400], "Rh in a cycle": [0, 0, 0.043, 0.65, 2.0, 21, 33], "Si in a cycle": [0, 0, 0.058, 0.86, 2.6, 28, 44], "Rh from the precursor alone": [0, 0, 0.011, 0.018, 0.02, 0.06, 0.66], "still_changing_in_the_last_cycle": "250 to 325 and 650 °C", "at_200_°C_where_the_cycles_give_no_growth": {"left_on_each_nm2": {"Si*": 15, "Rh(PF3)*": 3.4, "P*": 0.34, "Rh(PF3)2*": 0.13}}}, "r²SCAN+rVV10": {"outcomes": {"50 to 150 °C": "no growth of RhSi", "175 to 250 °C": "no growth of RhSi, with solid SiP favoured", "275 to 375 °C": "self-limited growth, with solid SiP favoured", "400 °C": "self-limited growth; a dose converts or removes nearly all of the main solid within reach, so the amounts may depend on that assumed depth", "425 to 500 °C": "unlimited growth; a dose converts or removes nearly all of the main solid within reach, so the amounts may depend on that assumed depth", "525 to 650 °C": "unlimited growth, with solid Rh2P favoured; a dose converts or removes nearly all of the main solid within reach, so the amounts may depend on that assumed depth"}, "°C": [100, 150, 200, 250, 300, 350, 400], "Rh in a cycle": [0, 0, 0, 0.12, 0.76, 2.1, 28], "Si in a cycle": [0, 0, 0, 0.16, 1.0, 2.8, 37], "Rh from the precursor alone": [0, 0, 0, 0.029, 0.028, 0.013, 0.033], "still_changing_in_the_last_cycle": "275 to 375 °C", "at_250_°C_where_the_cycles_give_no_growth": {"left_on_each_nm2": {"Si*": 15, "Rh(PF3)*": 2.7, "P*": 0.97, "Rh(PF3)2*": 0.21}, "most_limiting_step": "Rh(PF3)* → Rh* + PF3*, in the dose and purge of SiH4. Its barrier on the bare face is 1.59 eV. Made ten times faster both ways, it raises the growth a few cycles later from 0.12 to 0.59, the most of 17 tried that pile up no residue. Over the last 20 of 200 more cycles the mean growth is 0.4 with that haste, and 0.12 without. It makes a bare adatom, which real growth may not need."}}, "optB88-vdW": {"outcomes": {"50 °C": "no growth of RhSi", "75 to 200 °C": "no growth of RhSi, with solid SiP favoured", "225 to 300 °C": "self-limited growth, with solid SiP favoured", "325 °C": "self-limited growth; a dose converts or removes nearly all of the main solid within reach, so the amounts may depend on that assumed depth", "350 to 450 °C": "unlimited growth; a dose converts or removes nearly all of the main solid within reach, so the amounts may depend on that assumed depth", "475 to 600 °C": "unlimited growth, with solid Rh2P favoured; a dose converts or removes nearly all of the main solid within reach, so the amounts may depend on that assumed depth", "625 to 650 °C": "unlimited growth, with solid Rh2P favoured"}, "°C": [100, 150, 200, 250, 300, 350, 400], "Rh in a cycle": [0, 0, 0.055, 0.65, 1.8, 30, 35], "Si in a cycle": [0, 0, 0.073, 0.87, 2.4, 40, 47], "Rh from the precursor alone": [0, 0, 0.029, 0, 0.029, 0.028, 0.41], "still_changing_in_the_last_cycle": "250 to 300 °C", "at_200_°C_where_the_cycles_give_no_growth": {"left_on_each_nm2": {"Si*": 15, "Rh(PF3)*": 3.4, "Rh(PF3)2*": 0.07}}}, "RPBE": {"outcomes": {"50 to 250 °C": "no growth of RhSi", "400 to 600 °C": "self-limited growth; a dose converts or removes nearly all of the main solid within reach, so the amounts may depend on that assumed depth", "625 to 650 °C": "unlimited growth; a dose converts or removes nearly all of the main solid within reach, so the amounts may depend on that assumed depth"}, "°C": [100, 150, 200, 250, 300, 350, 400], "Rh in a cycle": [0, 0, 0, 0.035, 0.76, 4.5, 15], "Si in a cycle": [0, 0, 0, 0.047, 0.99, 6.0, 20], "Rh from the precursor alone": [0, 0, 0.021, 0, 0, 0, 0.025], "still_changing_in_the_last_cycle": "50 °C", "at_250_°C_where_the_cycles_give_no_growth": {"left_on_each_nm2": {"Si*": 13, "Rh(PF3)*": 3.6}, "most_limiting_step": "Rh(PF3)* → Rh* + PF3*, in the dose and purge of SiH4. Its barrier on the bare face is 1.65 eV. Made ten times faster both ways, it raises the growth a few cycles later from 0.035 to 0.32, the most of 14 tried that pile up no residue. Over the last 20 of 200 more cycles the mean growth is 0.32 with that haste, and 0.035 without. It makes a bare adatom, which real growth may not need."}}, "rev-vdW-DF2, if every adsorbate crowds every other": {"50 to 125 °C": "no growth of RhSi", "150 to 175 °C": "no growth of RhSi, with solid Rh2P favoured", "200 °C": "no growth of RhSi", "350 °C": "self-limited growth, with solid RhP3 favoured; a dose converts or removes nearly all of the main solid within reach, so the amounts may depend on that assumed depth", "375 to 425 °C": "self-limited growth; a dose converts or removes nearly all of the main solid within reach, so the amounts may depend on that assumed depth", "450 °C": "unlimited growth; a dose converts or removes nearly all of the main solid within reach, so the amounts may depend on that assumed depth", "475 to 650 °C": "no growth of RhSi"}, "rev-vdW-DF2, if a metal atom can join or leave the film with one halogen, as at a kink": {"50 to 150 °C": "no growth of RhSi", "175 to 200 °C": "no growth of RhSi, with solid SiP favoured", "225 to 325 °C": "self-limited growth, with solid SiP favoured", "350 °C": "self-limited growth; a dose converts or removes nearly all of the main solid within reach, so the amounts may depend on that assumed depth", "375 to 475 °C": "unlimited growth; a dose converts or removes nearly all of the main solid within reach, so the amounts may depend on that assumed depth", "500 to 600 °C": "unlimited growth, with solid Rh2P favoured; a dose converts or removes nearly all of the main solid within reach, so the amounts may depend on that assumed depth", "625 to 650 °C": "unlimited growth, with solid Rh2P favoured"}}, "one_simulated_cycle": {"about": "Cycle 100 of rev-vdW-DF2's simulation at 350 °C, on each nm². Only the largest amounts are given.", "doses": [{"dose": "[RhCl(PF3)2]2", "gases_given_off_less_taken_up": {"PF3(g)": 42, "RhCl(PF3)2(g)": -17, "SiCl2(g)": 5.0, "[RhCl(PF3)2]2(g)": -2.1}, "left_after_its_purge": {"Cl*": 5.1, "SiCl2*": 2.5, "SiCl3*": 0.6}, "change_in_solids": {"Rh2Si(s)": 4.1, "Rh5Si3(s)": 3.8, "Rh3Si4(s)": -2.1}}, {"dose": "SiH4", "gases_given_off_less_taken_up": {"H2(g)": 76, "SiH4(g)": -38, "SiCl2(g)": 5.2, "HCl(g)": 0.5}, "left_after_its_purge": {"Si*": 15, "Cl*": 1.1}, "change_in_solids": {"Rh3Si4(s)": 9.1, "Rh2Si(s)": -4.1, "Rh5Si3(s)": -3.8}}]}, "simulated_window_up_to_400_°C": {"rev-vdW-DF2": "350 °C", "r²SCAN+rVV10": "400 °C", "optB88-vdW": "325 °C", "RPBE": "275 to 400 °C", "agreement": "All have one, but no temperature is in all of them.", "rev-vdW-DF2, if every adsorbate crowds every other": "225 to 325 and 375 to 400 °C", "rev-vdW-DF2, if a metal atom can join or leave the film with one halogen, as at a kink": "350 °C", "solids_within_a_cycle": "At 350 °C rev-vdW-DF2 favours solid Rh2P after [RhCl(PF3)2]2, by 0.22 eV an atom. The model keeps such atoms on top, for another dose to remove, so a real film may be less pure, or that solid.", "self-limited growth, without the window's other conditions": {"rev-vdW-DF2": "225 to 350 °C", "r²SCAN+rVV10": "275 to 400 °C", "optB88-vdW": "225 to 325 °C", "RPBE": "275 to 400 °C"}}}